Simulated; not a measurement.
{"formula": "AlN", "space_group": "P6_3mc", "property": "point defect", "of": {"defect": "interstitial Mn"}, "method": {"name": "HSE06 supercell at one k-point, with the atoms relaxed from where r²SCAN left them after a search in PBEsol, and corrected for its size, with r²SCAN's changes of energy in a larger supercell of 156 atoms", "program": "VASP 6.6.1, with our DFT code for the band gap and the permittivities, and pydefect 0.10.1 for the correction", "known_error": "Twelve levels of V to Ni in five semiconductors, none an oxide or halide, lay 0.2 eV too near the valence band on average and up to 0.75; those tests had no larger supercell and no relaxation in the hybrid. This method failed a later check on impurities of many sorts, though it would have passed without the cases in Ge. It missed 11 of 52 measured levels, and we allowed at most a fifth. With each missed one put at a band edge, it was off by 17% of the gap on average, and a guess of mid-gap by 24%. That leaves out 54 more, which it hadn't settled or hadn't been run for. Of the 33 in hosts other than Ge it missed 2, and was off by 9%, against that guess's 24%."}, "notes": ["Charges from +5 to −3 were calculated, in a supercell of 64 atoms whose images lie 9.6 Å apart. There, at one mean-value k-point, away from Γ, VASP relaxed 43 defect structures with PBEsol, and then, with r²SCAN, the best at each charge that the defect held. A relaxation stops, often at its first step in the second functional, once it is predicted to gain under 4 meV more in the first or 8 meV in the second, and that gain is counted. One that runs out of steps may have up to 50 meV left. The size correction (after Kumagai and Oba) uses a static permittivity of 7.7 to 9.1 by axis.", "Where Mn has a partly filled d or f shell, its levels are less sure, since its starting structures and spins come from semilocal functionals, and a hybrid too can misplace such a shell.", "Only its likeliest places were calculated, so a lower one may have been missed. Only the nearest neighbours are listed, so longer bonds may be left out.", "The remaining notes are on the crystal's structure and ground state.", "The gap in r²SCAN is typically 20 to 30% too narrow, by our tests."], "caution": "Some of these results are doubtful; see the notes after them.", "structure": {"cell": {"a": 3.107, "c": 4.979}, "sites": [["Al", "2b", "1/3", "2/3", 0], ["N", "2b", "1/3", "2/3", 0.3816]], "relaxed_in": "r²SCAN", "starting_structure": "a measured one from the Crystallography Open Database"}, "values": {"host_band_gap_eV": 5.6, "stable_charges": [3, 2, 1, 0, -1], "transition_levels": [{"charges": "+3/+2", "above_valence_band_eV": 0.69, "below_conduction_band_eV": 4.91}, {"charges": "+2/+1", "above_valence_band_eV": 2.54, "below_conduction_band_eV": 3.06}, {"charges": "+1/0", "above_valence_band_eV": 4.7, "below_conduction_band_eV": 0.9}, {"charges": "0/-1", "above_valence_band_eV": 5.21, "below_conduction_band_eV": 0.39}], "capture_of_a_carrier": {"charge_before": 2, "captures": "electron", "zero_phonon_line_eV": 3.06, "relaxation_energy_eV": 0.66, "mean_phonon_energy_meV": 90, "huang_rhys_factor": 7.4, "classical_barrier_to_nonradiative_capture_eV": 2.17, "emission_peak_if_radiative_eV": 2.4, "emission_width_at_300_K_eV": 0.59}}, "ground_state": {"method": "r²SCAN", "program": "our DFT code", "energy_above_hull_meV_per_atom": 0, "magnetic_order": "none"}, "notes_on_the_results": {"notes": ["VASP then relaxed the perfect cell and ten of the defect's structures in HSE06, on the same lattice. The perfect cell's atoms hardly moved. The valence-band top is the perfect cell's highest level, moved by r²SCAN's step from its k-point to the true top, and the gap of 5.6 eV is HSE06's by our DFT code.", "With r²SCAN, VASP also relaxed the states that are stable or nearly so in a larger supercell, of 156 atoms whose images lie 12.3 Å apart, and corrected them likewise. That changed their energies by −0.33 eV at +4, −0.17 eV at +3, −0.09 eV at +2, −0.05 eV at +1, −0.03 eV at 0 and −0.02 eV at −1. HSE06 wasn't run in that cell, and its energies at those charges are given the same changes. A still larger cell might move a level by up to as much again, either way.", "As the Fermi level rises through the gap, the defect's charge goes from +3 to +2, then +1, then 0, then −1. (+3/+2) lies 0.69 eV above the valence-band top and 4.91 eV below the conduction-band bottom. (+2/+1) lies 2.54 eV above the valence-band top and 3.06 eV below the conduction-band bottom. (+1/0) lies 4.70 eV above the valence-band top and 0.90 eV below the conduction-band bottom. (0/−1) lies 5.21 eV above the valence-band top and 0.39 eV below the conduction-band bottom.", "Counting from the valence-band top, the study from r²SCAN's energies, in the same gap, has (+4/+3) at 0.34 eV; (+3/+2) at 0.94 eV; (+2/+1) at 2.63 eV; (+1/0) at 4.70 eV; (0/−1) at 5.09 eV.", "At a charge of +3, with two unpaired electrons and 94% of the atoms' spin on one Mn, it has 6 N at 1.97 to 2.15 Å and 3 Al at 2.23 to 2.26 Å. At a charge of +2, with one unpaired electron and 94% of the atoms' spin on one Mn, it has 6 N at 2.06 to 2.18 Å and 3 Al at 2.21 Å. At a charge of +1, it has 6 N at 2.12 to 2.21 Å and 6 Al at 2.18 to 2.52 Å. At a charge of 0, with three unpaired electrons and 93% of the atoms' spin on one Mn, it has 3 N at 2.06 Å and 6 Al at 2.26 to 2.32 Å. At a charge of −1, with two unpaired electrons and 90% of the atoms' spin on one Mn, it has 3 N at 2.06 Å and 6 Al at 2.20 to 2.31 Å.", "The defect's own relaxation in HSE06 gained 0.09 eV at +5, 0.01 eV at +4, 0.01 eV at +3, 0.01 eV at +2, 0.02 eV at +1, 0.01 eV at 0, 0.03 eV at −1, 0.01 eV at −2 and 0.03 eV at −3.", "At a charge of +2 the defect can capture an electron from the conduction-band bottom, which frees 3.06 eV. The atoms then move, by 0.8 amu^½ Å in mass-weighted distance, and give 0.66 eV to phonons, so the emission peaks at 2.40 eV. Of that relaxation, 0.27 eV is the correction for the cell's size, mostly for the ions' polarisation beyond it. The motion and its forces are only those within the cell. By the forces that set off that motion, the phonons' mean energy is 90 meV, and so the Huang–Rhys factor is 7.4. That makes the band 0.57 eV wide at half its height in the cold, and 0.59 eV at 300 K. The two states' parabolas cross 2.2 eV up, which is the classical barrier to capture without light. Any error in HSE06's gap passes into these energies. Stiff modes rule the phonons' mean energy, so the Huang–Rhys factor is a lower bound. This isn't the light of a transition within Mn's own d or f shells, which wasn't calculated. In our one test, HSE06 put the emission of C in GaN 0.6 eV too low.", "In r²SCAN another spin lay about as low at a charge of 0. The hybrid may not have been run with that spin, so such a charge may be more stable than it seems here.", "HSE06 often makes so wide a gap too narrow, by a few tenths of an eV or, in the widest, by over 2 eV, so levels may lie further from one edge or both than is given, and one just inside the true gap may be missed.", "The functionals r²SCAN, HSE06 and DD-RSH-CAM agree that this defect can turn positive (a donor level) or negative (an acceptor level), but not on its charges: in r²SCAN and DD-RSH-CAM it is stable at a charge of +4, +3, +2, +1, 0 and −1; in HSE06 at +3, +2, +1, 0 and −1. A level counts here however deep it is, and needn't dope the crystal. Of the levels that can be compared, (+3/+2) differs most: r²SCAN, HSE06 and DD-RSH-CAM put it 17%, 12% and 23% of the way up their gaps, and differ by 11% of the gap. These results aren't independent: each hybrid starts from r²SCAN's structures and spins and tries no other charge, and r²SCAN takes HSE06's band edges.", "Across a series of dopants between the atoms in this crystal, r²SCAN, HSE06 and DD-RSH-CAM mostly agree on the trend of the levels that all three give as values. Among 12 dopants, 110 pairs of those levels have the same charges and lie at least 5% of the gap apart in some functional, and all three put 99 of these pairs in the same order. That leaves out any level that one of them doesn't settle, on which they may agree less. On whether a dopant can turn positive, negative, both or neither anywhere in the gap, they agree for 7 of the 10 whose stable charges all three give.", "The remaining notes are on the crystal's structure and ground state.", "Only estimates put some other structures of this formula higher, so one may still be lower. They rest partly on a stored DFT result in our DFT code's r²SCAN, and partly on structures that a learned potential relaxed, and DFT didn't."]}, "run_times": {"this_property": ["Our DFT code, r²SCAN single point (4 atoms, 320 k-points): 4 s on 4 vCPUs (AMD EPYC).", "Our DFT code, HSE06 single point (4 atoms, 144 k-points): 3 s on 16 vCPUs (AMD EPYC).", "Our DFT code, r²SCAN single point with band energies (4 atoms, 600 k-points, bands at 4 k-points): 4 s on 4 vCPUs (AMD EPYC).", "Our DFT code, r²SCAN DFPT Γ-point phonons, permittivity and Born charges with their ground state (4 atoms, 320 k-points, further k-points of its own for the field's response): 8 s on 4 vCPUs (Intel Xeon).", "pydefect, finite-size charge corrections, 70 runs: 2 to 3 s each on 4 vCPUs, summing to 3.1 min.", "Its runs, timed or not, include those on the perfect crystal, and the semilocal search for the defect's structures."]}}